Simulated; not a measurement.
{"formula": "CdNi(SO4)2", "space_group": "P-3m1", "property": "magnetic ground state among collinear orders", "method": {"name": "r²SCAN+U (U = 2.4 eV on Ni)", "program": "dft", "known_error": "On oxides and halides with a U in our tests, it told rightly whether a magnet has a net moment or is an antiferromagnet in 158 of 184, missed measured ordered moments by 0.3 μB on average, and gave an order to 10 of 11 that really have none. Its competing phases and elements may have used any of our builds. Put on one zero, their energies agreed within 0.13 meV per atom in nine of ten, but about one magnetic run in fifty ended in another state."}, "notes": ["The moments are spins alone, and a site's is that within a sphere whose radius is about 0.4 of its atom's shortest bond.", "In our tests on oxides of divalent Mn or Ni, the gap in r²SCAN with a U was mostly too narrow, by up to 1.8 eV.", "The nearest spins form triangles, whose three spins can't all be opposed. So a non-collinear order, which this search leaves out, may be lower."], "caution": "Some of these results are doubtful; see the notes after them.", "structure": {"cell": {"a": 5.098, "c": 6.394}, "sites": [["Cd", "1a", 0, 0, 0], ["Ni", "1b", 0, 0, 0.5], ["S", "2d", "1/3", "2/3", 0.2124], ["O", "2d", "1/3", "2/3", 0.9852], ["O", "6i", 0.1741, 0.8259, 0.2882]], "relaxed_in": "r²SCAN+U (U = 2.4 eV on Ni)", "starting_structure": "a calculated one from the Alexandria database"}, "values": {"magnetic_order": "antiferromagnetic", "kind_of_order_is_decided_in_this_method": true, "net_moment_μB_per_formula_unit": 0.0, "site_moments_μB": {"Ni": [1.76, -1.76]}, "list_of_orders": [{"order": "the ground state's order (spins opposed in 2/3 of the Ni–Ni pairs at 5.10 Å and all at 6.39 Å)", "energy_meV_per_magnetic_atom": -1.1}, {"order": "spins opposed in 2/3 of the Ni–Ni pairs at 5.10 Å and none at 6.39 Å", "energy_meV_per_magnetic_atom": -1.1}, {"order": "parallel spins", "energy_meV_per_magnetic_atom": 0}, {"order": "spins opposed in none of the Ni–Ni pairs at 5.10 Å and all at 6.39 Å", "energy_meV_per_magnetic_atom": 0.0}]}, "ground_state": {"method": "r²SCAN+U", "program": "dft", "energy_above_hull_meV_per_atom": 70}, "notes_on_the_results": {"notes": ["By their coarse meshes of k-points, the list's energies can be several meV off.", "Spins are opposed in 2/3 of the Ni–Ni pairs at 5.10 Å and in all at 6.39 Å. The spins form alternating (011) layers, 3.6 Å apart.", "This is the lowest state found from five collinear starts. The list's distances and energies, per Ni, are from rougher runs with fewer k-points, on the structure relaxed from parallel spins. With the full k-points, and relaxed only where that promised a gain, this state lies 1.1 meV per Ni below parallel spins. Relaxing this order promised next to no gain, so its structure is the one to which the parallel start relaxed. The list leaves out the state without moments, which lies at +2919."]}}